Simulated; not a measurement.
{"formula": "UI3Br", "space_group": "Cmcm", "property": "magnetic ground state among collinear orders", "method": {"name": "r²SCAN+rVV10", "program": "dft", "known_error": "On compounds of Ce, Yb and the actinides in our tests, it told rightly whether a magnet has a net moment or is an antiferromagnet in 29 of 41, and gave moments to 30 of 43 that have no magnetic order. Its competing phases and elements may have used any of our builds. Put on one zero, their energies agreed within 0.13 meV per atom in nine of ten, but about one magnetic run in fifty ended in another state."}, "notes": ["The moments are spins alone, and a site's is that within a sphere whose radius is about 0.4 of its atom's shortest bond.", "A label such as I1 counts that element's sites, in the structure's order.", "The values with spin–orbit coupling rest on a further run, with no atom moved and the spins started along c. All the others leave it out. A small change in an actinide's spin doesn't show that the coupling matters little.", "A partly filled 5f shell has several states in r²SCAN, and a calculation can end in one that is up to 0.1 eV per atom above the lowest, with another gap and another ranking of the magnetic orders.", "The moments on uranium are the spins alone, without the orbital moment, which opposes the spin and is usually as large or larger. The real moments on uranium, and their order, may be quite different, or they may vanish.", "The fillings of the 5f orbitals in these states weren't compared, so some of the difference between them may not be a coupling of the spins.", "r²SCAN puts the filled 5f levels of uranium too high and the empty ones too low, so the real gap may be much wider than r²SCAN's, as it was by 1.5 to 2 eV in our tests of three dioxides.", "With spin–orbit coupling a gap in r²SCAN+rVV10 is usually too narrow, so it needn't be nearer the real one than the gap without."], "caution": "Some of these results are doubtful; see the notes after them.", "values": {"magnetic_order": "antiferromagnetic", "kind_of_order_is_decided_in_this_method": true, "net_moment_μB_per_formula_unit": 0.0, "site_moments_μB": {"U": [1.99, -1.99], "I1": [0.08, -0.08], "I2": [0.03, -0.03], "Br": [0.06, -0.06]}, "with_spin_orbit": {"sizes_of_spin_moments_μB": {"U": 1.85}}, "without_it_on_the_same_k_points": {"sizes_of_spin_moments_μB": {"U": 1.99}}, "list_of_orders": [{"order": "the ground state's order (spins opposed in none of the U–U pairs at 4.45 Å, half at 6.91 Å and half at 7.57 Å)", "energy_meV_per_magnetic_atom": -47}, {"order": "spins opposed in all of the U–U pairs at 4.45 Å, half at 6.91 Å and half at 7.57 Å", "energy_meV_per_magnetic_atom": -43}, {"order": "spins opposed in none of the U–U pairs at 4.45 Å, none at 6.91 Å and all at 7.57 Å", "energy_meV_per_magnetic_atom": -0.8}, {"order": "spins opposed in none of the U–U pairs at 4.45 Å, all at 6.91 Å and none at 7.57 Å", "energy_meV_per_magnetic_atom": -0.8}, {"order": "parallel spins", "energy_meV_per_magnetic_atom": 0}]}, "structure": {"cell": {"a": 4.413, "b": 17.72, "c": 11.099}, "sites": [["U", "4c", 0, 0.118, 0.25], ["I", "4c", 0, 0.954, 0.25], ["I", "8f", 0, 0.3819, 0.5553], ["Br", "4c", 0, 0.2678, 0.25]], "relaxed_in": "r²SCAN+rVV10", "starting_structure": "a calculated one from the Alexandria database"}, "ground_state": {"method": "r²SCAN+rVV10", "program": "dft", "energy_above_hull_meV_per_atom": 23}, "notes_on_the_results": {"notes": ["By their coarse meshes of k-points, the list's energies can be several meV off.", "Spins are parallel out to 4.41 Å, and opposed in half of the U–U pairs at 6.95 Å and in half at 7.59 Å.", "This is the lowest state found from nine collinear starts. The list's distances and energies, per U, are from rougher runs with fewer k-points, on the structure relaxed from parallel spins. With the two compared states relaxed and with the full k-points, this state lies 48 meV per U below parallel spins. The list leaves out further states, from −0.7 up.", "In its magnetic order, a distortion shifts atoms by up to 0.01 Å, which is averaged out in the structure that is given.", "The ground state's band edges weren't searched for again with spin–orbit coupling, so its gap with that may be too wide."]}}